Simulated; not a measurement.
{"formula": "Sr6Nb7O21", "space_group": "R-3", "property": "surface energy and work function", "of": {"face": "(1 0 -1 1)", "terminations": ["SrO, with NbO2 at 0.43 Å and O at 0.87 Å beneath it as cut", "NbO2, with SrO at 0.42 Å, NbO2 at 0.86 Å, SrO at 1.34 Å, NbO2 at 1.73 Å and SrO at 2.11 Å beneath it as cut"]}, "method": {"name": "r²SCAN on a slab", "program": "dft", "known_error": "In our r²SCAN tests, work functions were 0.2 eV too low on average and up to 0.7 (37 faces of 16 crystals), and five elements' mean surface energies within 21% of measurement; compounds' are untested."}, "notes": ["The surface stress is rough: in our test on one face of a metal, it went from 0.8 to 1.9 N/m with the mesh and the thickness.", "The cut breaks 21.7 Sr–O (2.77 to 2.88 Å) and 9.5 Nb–O (1.99 to 2.02 Å) bonds per nm², for the two new faces together.", "The slab's two sides differ, so its energy and stress are their means, and any pair of numbers is in the order of the terminations.", "The slab is bare and stoichiometric. A learned potential (PET-OMat) chose its cut and starting positions, from which r²SCAN relaxed it, with its middle held. A reconstruction may have been missed, and no other thickness was tried."], "caution": "Some of these results are doubtful; see the notes after them.", "structure": {"cell": {"a": 15.024, "c": 6.953}, "sites": [["Sr", "18f", 0.0463, 0.2347, 0.1708], ["Nb", "3a", 0, 0, 0], ["Nb", "18f", 0.0471, 0.2364, 0.6667], ["O", "9d", 0.5, 0, 0.5], ["O", "18f", 0.0255, 0.1224, 0.8411], ["O", "18f", 0.0247, 0.6205, 0.8292], ["O", "18f", 0.0745, 0.8533, 0.4977]], "relaxed_in": "r²SCAN", "starting_structure": "a calculated one from the Materials Project", "slab": {"atoms": 68, "thickness_A": 12.3, "surface_cell": {"a": 8.98, "b": 8.98, "gamma": 113.6}}}, "values": {"mean_surface_energy_J_per_m2": 1.45, "work_function_eV": [3.07, 3.51], "mean_tensile_surface_stress_averaged_over_directions_N_per_m": 1.1, "outer_atoms_move_out_from_slab_middle_A": [{"O": 0.3, "Sr": -0.13}, {"O": -0.21, "Nb": -0.35}]}, "ground_state": {"method": "r²SCAN", "program": "dft", "energy_above_hull_meV_per_atom": 4, "magnetic_order": "none"}, "notes_on_the_results": {"notes": ["Relaxing moves O atoms by up to 3.0 Å, so the values are of a face that has rearranged, and may no longer end as it was cut.", "Another cut of this face gives 1.44 J/m², as the mean of its two sides.", "The remaining notes are on the crystal's structure and ground state.", "The ground state's Fermi level lies about 0.9 eV above a gap of about 2.7 eV, with 5 electrons between them for every 34 atoms."]}, "run_times": {"this_property": ["The learned potential PET-OMat, first guess at the structure, which DFT may not use (34 atoms): 8 s on 4 vCPUs (Intel Xeon).", "The learned potential PET-OMat, screening and relaxations of candidate slabs, 4 runs: from 94 s (at most 112 atoms, 1 face) to 13 min (at most 200 atoms, 9 faces) on 16 vCPUs, summing to 20 min.", "r²SCAN relaxation in a fixed cell (102 atoms, 15 k-points, cell with vacuum, 6 steps): 10 s on one H100 GPU.", "r²SCAN single point, 2 runs: 2.0 min (34 atoms, 595 k-points) and 5.9 min (102 atoms, 35 k-points, cell with vacuum) on 16 vCPUs (AMD EPYC).", "r²SCAN single point (34 atoms, 539 k-points): 4.8 min on 4 vCPUs (AMD EPYC).", "r²SCAN relaxation in a fixed cell, 4 runs (68 atoms, cell with vacuum): from 5.0 min (30 k-points, 8 steps) to 19 min (25 k-points, 20 steps) on 16 vCPUs (Intel Xeon), summing to 41 min.", "r²SCAN single point, 5 runs: from 89 s (34 atoms, 504 k-points) to 6.0 min (68 atoms, 56 k-points, cell with vacuum) on 16 vCPUs, summing to 21 min.", "Together these used 24 vCPU-hours and 10 s of an H100.", "These runs were for 5 cuts of its faces together."]}}